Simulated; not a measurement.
{"formula": "Ca4Bi2O", "space_group": "I4/mmm", "property": "spontaneous polarisation and its reversal", "method": {"name": "the symmetry of the structure as r²SCAN+rVV10 relaxed it, within 0.03 Å", "program": "dft", "known_error": "A shallow polar well can be lost in this method, as that of SbSI, a real ferroelectric, was in our tests."}, "notes": ["The values leave out spin–orbit coupling.", "The remaining notes are on the crystal's structure and ground state.", "Without spin–orbit coupling, the gap in r²SCAN+rVV10 of a compound of Pb, Bi or Po can be far wider than the real one, as it is in PbTe and Bi₂Te₃.", "With spin–orbit coupling a gap in r²SCAN+rVV10 is usually too narrow, so it needn't be nearer the real one than the gap without."], "values": {"spontaneous_polarisation_μC_per_cm2": 0}, "structure": {"cell": {"a": 4.714, "c": 16.432}, "sites": [["Ca", "4c", 0, 0.5, 0], ["Ca", "4e", 0, 0, 0.1632], ["Bi", "4e", 0, 0, 0.3594], ["O", "2a", 0, 0, 0]], "relaxed_in": "r²SCAN+rVV10", "starting_structure": "a calculated one from the Open Quantum Materials Database"}, "ground_state": {"method": "r²SCAN+rVV10", "program": "dft", "energy_above_hull_meV_per_atom": 0, "magnetic_order": "none"}, "notes_on_the_results": {"notes": ["The polar starting structure relaxes into one that isn't polar, and so has nothing to reverse.", "The remaining notes are on the crystal's structure and ground state.", "The crystal's relaxation began in space group I4mm with 7 atoms in the primitive cell, and ended within 0.03 Å of the higher symmetry of space group I4/mmm."]}}